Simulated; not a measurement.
{"fragment": "CH3C(CH3)N", "formula": "C3H6N", "face": "Co(0001)", "about": "Part of a network of reactions for the thermal atomic layer deposition of Co on itself. The slab was cut from the crystal at rev-vdW-DF2's lattice (a = 2.478, c = 4.003 Å), and is 6.0 Å thick, with its lowest 50% of atoms held. It's a magnet in rev-vdW-DF2, with up to 1.7 μB on an atom, and the learned potentials that proposed its structures take no spin. In rev-vdW-DF2's tests of this slab with Cl, CO and an adatom, a finer k-mesh than the energies' moved an energy of adsorption by up to 0.02 eV (1.2%), a wider cell (where the site was the same) by 0.01 eV (0.7%), and more held layers by 0.02 eV (0.9%), where the percentages are of those energies' mean size. r²SCAN+rVV10 makes the clean slab a stronger magnet than rev-vdW-DF2 does (1.80 μB an atom against 1.67), and can stand apart on it: counted from CH₄ and H₂, it puts a C atom 0.67 eV higher, against at most 0.13 on the pure metals without spin.", "method": "Plane-wave PAW DFT. rev-vdW-DF2 made the structures and vibrations, from starts that learned potentials proposed, and r²SCAN+rVV10, optB88-vdW and RPBE are single points on those structures. optB88-vdW is close kin to rev-vdW-DF2, so their agreement shows little, and RPBE has no dispersion, so it binds large fragments too weakly. A star marks what is adsorbed. Each fragment is alone in its cell on a clean face, where a film that grows is crowded and rough. Energies are electronic, with no zero-point energy unless they say so. The slab is Co64, with its lowest 32 atoms held, in a cell of 0.85 nm² by 22.5 Å, with a dipole correction. Its k-mesh is 2×2 shifted for structures and 3×3 shifted for energies, which are extrapolated from a Gaussian smearing of 0.2 eV. Each energy had a search for lower electronic states. rev-vdW-DF2's also tested for a magnet, and the other methods have spin only where it found one. Free molecules and solids were relaxed in rev-vdW-DF2 too, in cells and meshes of their own, and each method has one cutoff for them and the slab. Atoms count as bonded within 1.22 times the sum of their covalent radii plus 0.1 Å, and hollows of different stacking aren't told apart. Wavenumbers are with the slab held still, so by the reduced mass the stretch of a bond to one of its atoms is too low, by up to about half where that atom is much the lighter.", "search": "The learned potential PET-MAD relaxed 112 starts, which were made by docking it at random sites. It then tried 64 changes to the lowest. Another learned potential relaxed 144 more starts. DFT relaxed 4 of the proposed structures.", "known_errors": ["Against 9 binding energies of H, O and small molecules on Ru, Rh and Ir, derived from measurements, the mean absolute error was 0.33 eV (29% of the mean size) in rev-vdW-DF2, 0.49 (43%) in r²SCAN+rVV10, 0.33 (29%) in optB88-vdW and 0.29 (25%) in RPBE. In rev-vdW-DF2, all of them were too strong. RPBE's error is mostly that of NH₃ and two alkanes, which it binds too weakly or not at all. In rev-vdW-DF2, 7 differences between them of over 0.2 eV (0.61 on average) were 25% off, and 100% had the right sign. So rev-vdW-DF2 missed our pass mark (0.2 eV and 25%, with differences under 50% off and 85% right in sign). Trends between faces are barely tested. No measured case had a halogen, a precursor or a large ligand, or was on Mo or a compound.", "A random 75 early fragments were searched again, about three times as hard and from another seed. In rev-vdW-DF2 that found a state over 0.1 eV lower (3% of a mean formation energy) in 6 of them, by at most 0.8 eV. The larger ones among them had had about 50 to 65 starts on PET-MAD, where later ones have 112."], "formation_energy_eV": {"reaction": "3 CH4(g) + NH3(g) → CH3C(CH3)N* + 4.5 H2(g)", "rev-vdW-DF2": 1.69, "r²SCAN+rVV10": 2.02, "optB88-vdW": 1.65, "RPBE": 3.21, "range": "1.56 eV, 73% of their mean size (0.37 eV without RPBE)", "signs": "agree"}, "in_rev-vdW-DF2": {"bonded": "C to 1 Co; N to 3 Co", "bonds_to_the_slab_Å": {"C5–Co(s)": [2.33], "N10–Co(s)": [1.88, 1.89, 1.94]}, "own_bonds_Å": {"C1–C5": 1.51, "C5–C6": 1.51, "C5–N10": 1.33}, "bader_charge_e": -0.56, "bader_charges_e": {"C1": 0.02, "C5": 0.48, "C6": 0.02, "N10": -1.17}, "work_function_eV": {"clean": 5.21, "with_it": 4.29}, "d_band_centre_of_the_bonded_atoms_when_clean_eV": -1.39, "moment_of_the_cell_μB": {"clean": 106.89, "with_it": 105.68}, "largest_move_of_a_slab_atom_Å": 0.1, "wavenumbers_cm-1": "59 90 116 172 189 224 268 310 404 481 587 809 906 932 1019 1042 1190 1338 1342 1381 1394 1407 1415 1451 2898 2902 2961 2962 3007 3008", "poses_and_their_eV_above_it_on_the_structures_mesh": [["C to 1 Co; N to 3 Co", 0.0], ["N to 3 Co", 0.05]], "structure_Å": "C1 0.00 0.00 3.05; H2 -0.03 -0.60 3.98; H3 -0.04 1.06 3.34; H4 -0.89 -0.24 2.45; C5 1.27 -0.31 2.30; C6 2.54 0.00 3.05; H7 3.43 -0.25 2.45; H8 2.58 1.05 3.34; H9 2.58 -0.61 3.98; N10 1.27 -1.15 1.27; Co(s) 1.28 0.39 0.08; Co(s) 0.00 -1.83 0.06; Co(s) 2.56 -1.83 0.07"}, "run_times": ["a search for a fragment's poses with the learned potential PET-MAD (74 atoms): 456 s on 16 vCPUs (AMD EPYC).", "relaxations with a learned potential, and not DFT (74 atoms): 23 s on one shared H100.", "rev-vdW-DF2 relaxation of a slab, 5 runs (64 to 74 atoms): 82 to 459 s each on 16 vCPUs (AMD EPYC, Intel Xeon).", "rev-vdW-DF2 single point on a slab, with a search for lower electronic states, 4 runs (64 to 74 atoms): 138 to 294 s each on 16 vCPUs (AMD EPYC, Intel Xeon).", "r²SCAN+rVV10 single point on a slab, with a search for lower electronic states, 2 runs (64 to 74 atoms): 241 to 713 s each on 16 vCPUs (AMD EPYC, Intel Xeon).", "optB88-vdW single point on a slab, with a search for lower electronic states, 2 runs (64 to 74 atoms): 277 to 553 s each on 16 vCPUs (Intel Xeon).", "RPBE single point on a slab, with a search for lower electronic states, 2 runs (64 to 74 atoms): 124 to 269 s each on 16 vCPUs (AMD EPYC, Intel Xeon).", "rev-vdW-DF2 force constants of an adsorbate by finite differences in the DFT code, 2 runs (74 atoms): 533 to 667 s each on 16 vCPUs (AMD EPYC)."]}